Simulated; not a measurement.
{"material": "amorphous SiO₂/largely crystalline HfO₂ with an oxide layer of 75% Mo and 25% Ba", "family": "dipole layers between amorphous silica and largely crystalline hafnia", "design": {"dopant": "Mo", "codopant": "Ba", "share": 25}, "added_cations_1e14_per_cm2": {"Ba": 1.81, "Mo": 5.44}, "method": "Learned potentials made this structure. NEP89 quenched the two films, and PET-MAD relaxed them, and then, with every mass set to 25 u, melted the middle of the stack at 5000 K, held it at 3200 K for 4.5 ps, cooled it to 1400 K in 9 ps and then to 100 K, and relaxed it. r²SCAN at 500 eV (PAW, Γ point, dipole correction) then relaxed it for up to 12 steps, towards 0.12 eV/Å. Atoms tagged 0 stayed where the potentials put them, and those tagged 2 moved as one body. The undoped stacks' and crystalline oxides' values were calculated beforehand in the DFT code, with the same PAW files. A threshold shift is the vacuum step of a blank, which is the same stack with a layer of HfO₂, less this stack's.", "check_against_measurements": "This method missed its check: for six elements, differences between mean shifts were 0.32 V off, where 0.25 was allowed and predicting no change gives 0.44. That supports a large change's direction, and not its size. The other quantities are unchecked. No measured shift was compared for Ba. No measured shift was compared for Mo.", "limits": "There is no silicon channel, gate metal or fixed charge, and the layer was put at the interface by hand. The potentials have no explicit long-range electrostatics. PET-MAD's energies favour large dipoles more than r²SCAN's do, so it probably exaggerates differences between layers. The slab's free faces can set its gap. The melt's height is fixed by an assumed volume for each oxide, which the added thickness mostly repeats.", "note": "This is one small glass. Its step scatters from glass to glass by 0.6 to 1.2 V, depending on the layer, so only the mean of many is a prediction. A state's shares are as the DFT code divides it among the atoms, and another division would give other shares.", "zero_of_the_shifts": "The blank only adds HfO₂ to HfO₂, which should shift nothing, yet its vacuum step lies 0.26 ± 0.05 V from that of the stack with no layer, for an unknown cause. So the zero of these shifts is unsure by about that much, and those from the blank were mostly more negative than the measured ones.", "threshold_shift_of_all_cells_V": {"mean": -0.727, "standard_error": 0.089, "cells": 125, "mean_from_the_stack_with_no_layer": -0.458}, "r2SCAN": {"vacuum_step_hafnia_less_silica_eV": -1.468, "slab_gap_eV": 1.866, "highest_filled_state_shares": {"O": 0.95, "Si": 0.0, "Hf": 0.05, "Ba": 0.0, "Mo": 0.0}, "lowest_empty_state_shares": {"O": 0.35, "Si": 0.0, "Hf": 0.02, "Ba": 0.0, "Mo": 0.62}, "threshold_shift_V": -0.476, "largest_force_left_eV_per_angstrom": 0.112, "dopants": {"Ba": {"effective_coordination_number": 5.39, "oxygen_bond_angstrom": 2.742, "share_of_its_oxygens_on_Si": 0.33, "share_of_its_oxygens_on_Hf": 0.17}, "Mo": {"effective_coordination_number": 4.07, "oxygen_bond_angstrom": 1.793, "share_of_its_oxygens_on_Si": 0.17, "share_of_its_oxygens_on_Hf": 0.35}}, "Si_O_Si_bridges": 46, "oxygens_on_one_Si": 5, "O_O_bonds": 0}, "structure_from_the_learned_potentials": {"cell_angstrom": [10.5, 10.5, 31.0], "elements": "O O O O O Si Si O Si Si Si Si O O O O O O Si O O O Si O Si Si O Si Si O O O O O O Si O O O O Si O O O O Si Si Si O O O Si Si Si O O O O O O O Si O O O Si O O Si Si O O Hf Hf O Hf Hf O Hf O O O O O Hf O O O O Hf O O Hf Hf Hf Hf Hf O Hf O O Hf Hf O O O O O O O O Hf O O Hf O Hf O O O O O Hf O O Hf O O O O O Hf O O O O Hf O Hf O O O Hf O O O Ba O Ba O O O Mo Mo Mo O O O O O O O O O Mo O O Mo O O Mo O", "tags": "1110001010101101001111000100110001011100111010110101001111011100011100002121211222111211111221211111222121112222222222212111111221222111211212221111111111111111111111111111", "positions_angstrom": [[7.457, 0.707, 10.012], [1.338, 7.793, 10.005], [9.706, 8.527, 12.844], [3.056, 2.138, 5.496], [9.836, 2.84, 7.789], [6.588, 8.017, 8.746], [9.462, 6.95, 12.467], [6.633, 6.939, 7.542], [2.827, 8.237, 9.563], [5.746, 5.693, 7.054], [5.397, 3.559, 11.599], [9.728, 3.36, 6.235], [9.488, 9.613, 10.516], [3.838, 10.171, 15.846], [7.892, 8.933, 8.591], [1.086, 2.98, 12.087], [4.562, 0.267, 6.664], [6.863, 2.815, 7.729], [6.453, 6.526, 11.638], [9.055, 2.352, 11.347], [6.469, 2.248, 12.082], [6.543, 7.384, 10.245], [1.737, 2.535, 6.33], [1.404, 1.349, 7.406], [3.181, 6.99, 6.909], [0.789, 6.273, 10.175], [0.522, 5.616, 8.738], [4.098, 9.515, 7.53], [9.484, 9.914, 12.096], [4.065, 9.386, 13.327], [2.936, 9.624, 8.682], [5.341, 8.984, 8.419], [10.031, 4.957, 6.36], [0.158, 0.555, 12.345], [1.696, 6.51, 6.508], [0.123, 1.907, 11.378], [3.655, 8.335, 10.941], [2.579, 7.268, 13.183], [3.284, 7.019, 8.544], [5.412, 4.876, 8.415], [3.926, 0.205, 14.253], [0.629, 1.654, 9.878], [6.134, 4.993, 11.288], [1.871, 3.975, 7.098], [3.72, 3.583, 11.645], [6.883, 3.196, 6.134], [1.606, 6.198, 13.931], [2.271, 4.117, 12.021], [3.531, 8.483, 6.407], [2.219, 4.722, 13.549], [0.426, 2.668, 5.374], [3.88, 8.016, 12.516], [5.512, 3.273, 8.529], [0.095, 1.511, 8.362], [9.913, 6.46, 10.992], [7.873, 6.62, 12.469], [1.802, 5.3, 11.003], [5.438, 7.339, 16.649], [6.562, 4.777, 6.005], [2.73, 1.188, 14.011], [8.094, 0.175, 12.471], [8.525, 10.169, 9.342], [9.449, 0.382, 8.264], [4.343, 6.039, 6.329], [8.344, 2.953, 5.527], [7.704, 1.417, 11.46], [5.469, 2.889, 10.06], [5.238, 7.116, 12.573], [0.892, 5.282, 7.2], [4.426, 1.811, 6.287], [4.299, 2.592, 7.71], [5.72, 2.302, 5.439], [7.397, 1.802, 25.196], [0.411, 2.699, 21.54], [2.144, 0.658, 25.615], [0.384, 8.034, 21.461], [3.896, 1.809, 25.195], [3.857, 6.644, 19.882], [9.008, 0.255, 20.307], [2.141, 5.912, 25.623], [0.394, 3.062, 23.617], [9.144, 8.352, 25.565], [5.654, 9.437, 21.978], [10.495, 7.346, 17.187], [3.918, 2.819, 21.478], [5.649, 0.658, 25.619], [0.388, 1.151, 20.113], [8.185, 8.405, 17.399], [5.901, 3.107, 15.908], [7.396, 2.789, 21.495], [0.443, 6.599, 19.986], [0.392, 5.587, 23.808], [3.892, 7.062, 25.193], [2.249, 0.271, 20.285], [9.145, 9.72, 24.086], [5.508, 5.5, 20.185], [7.372, 7.976, 21.48], [5.623, 1.674, 21.761], [9.281, 5.445, 20.371], [9.172, 6.941, 21.78], [9.142, 5.91, 25.626], [0.393, 1.805, 25.196], [5.645, 9.723, 24.09], [9.1, 1.688, 21.791], [5.644, 5.914, 25.622], [1.974, 9.454, 21.836], [5.442, 0.88, 14.232], [2.215, 1.691, 21.765], [7.396, 0.337, 23.798], [5.643, 3.1, 25.57], [9.145, 3.097, 25.578], [2.143, 9.726, 24.087], [2.141, 8.353, 25.559], [0.393, 8.313, 23.606], [7.395, 7.059, 25.195], [0.393, 0.34, 23.8], [9.144, 4.469, 24.103], [7.403, 3.06, 23.617], [5.64, 8.354, 25.565], [1.775, 6.282, 15.548], [3.895, 8.314, 23.607], [0.059, 4.337, 15.964], [2.148, 5.409, 20.33], [2.147, 6.92, 21.76], [0.053, 9.129, 19.478], [5.656, 0.182, 20.302], [8.12, 2.834, 17.21], [7.399, 8.309, 23.608], [3.893, 5.586, 23.81], [2.297, 0.056, 18.184], [3.897, 0.34, 23.803], [5.644, 4.474, 24.1], [2.146, 3.099, 25.57], [0.236, 9.844, 16.356], [9.088, 4.208, 21.984], [5.752, 4.225, 21.803], [0.392, 7.061, 25.192], [9.435, 5.185, 18.184], [3.888, 8.03, 21.484], [9.143, 0.653, 25.616], [9.25, 9.459, 21.891], [7.396, 5.586, 23.809], [2.141, 4.472, 24.099], [3.896, 3.062, 23.613], [7.355, 9.367, 20.054], [5.428, 3.845, 13.406], [4.12, 4.914, 16.299], [1.9, 5.173, 18.039], [0.539, 1.819, 14.929], [3.847, 4.167, 19.996], [0.024, 6.253, 13.509], [7.338, 1.382, 20.003], [9.869, 9.244, 17.71], [7.75, 4.319, 17.875], [3.801, 0.623, 17.406], [5.977, 4.749, 18.233], [3.498, 2.262, 16.948], [7.33, 7.997, 14.732], [5.607, 6.928, 21.691], [5.385, 0.287, 18.127], [7.863, 3.916, 19.747], [0.453, 4.081, 20.133], [3.893, 1.438, 19.893], [7.42, 6.436, 19.996], [0.552, 5.644, 16.999], [3.909, 9.428, 20.09], [9.055, 0.241, 18.152], [6.304, 2.515, 14.338], [2.196, 4.207, 21.994], [7.653, 5.603, 16.345], [7.128, 7.371, 16.281], [8.029, 2.426, 14.327]]}, "structure_after_r2SCAN": {"cell_angstrom": [10.5, 10.5, 31.0], "elements": "O O O O O Si Si O Si Si Si Si O O O O O O Si O O O Si O Si Si O Si Si O O O O O O Si O O O O Si O O O O Si Si Si O O O Si Si Si O O O O O O O Si O O O Si O O Si Si O O Hf Hf O Hf Hf O Hf O O O O O Hf O O O O Hf O O Hf Hf Hf Hf Hf O Hf O O Hf Hf O O O O O O O O Hf O O Hf O Hf O O O O O Hf O O Hf O O O O O Hf O O O O Hf O Hf O O O Hf O O O Ba O Ba O O O Mo Mo Mo O O O O O O O O O Mo O O Mo O O Mo O", "tags": "1110001010101101001111000100110001011100111010110101001111011100011100002121211222111211111221211111222121112222222222212111111221222111211212221111111111111111111111111111", "positions_angstrom": [[7.468, 0.711, 10.018], [1.34, 7.793, 10.009], [9.705, 8.529, 12.847], [3.056, 2.138, 5.496], [9.836, 2.84, 7.789], [6.588, 8.017, 8.746], [9.463, 6.951, 12.471], [6.633, 6.939, 7.542], [2.827, 8.241, 9.563], [5.746, 5.693, 7.054], [5.405, 3.576, 11.596], [9.728, 3.36, 6.235], [9.488, 9.608, 10.518], [3.952, 10.176, 15.903], [7.892, 8.933, 8.591], [1.099, 2.979, 12.092], [4.562, 0.267, 6.664], [6.863, 2.815, 7.729], [6.454, 6.542, 11.638], [9.071, 2.356, 11.358], [6.49, 2.266, 12.074], [6.551, 7.399, 10.247], [1.737, 2.535, 6.33], [1.404, 1.349, 7.406], [3.181, 6.99, 6.909], [0.789, 6.276, 10.174], [0.522, 5.616, 8.738], [4.098, 9.515, 7.53], [9.49, 9.915, 12.094], [4.055, 9.406, 13.353], [2.936, 9.624, 8.682], [5.341, 8.984, 8.419], [10.031, 4.957, 6.36], [0.168, 0.551, 12.342], [1.696, 6.51, 6.508], [0.137, 1.906, 11.382], [3.655, 8.37, 10.939], [2.572, 7.291, 13.154], [3.284, 7.019, 8.544], [5.412, 4.876, 8.415], [3.917, 0.211, 14.309], [0.63, 1.655, 9.879], [6.138, 5.012, 11.276], [1.871, 3.975, 7.098], [3.723, 3.588, 11.653], [6.883, 3.196, 6.134], [1.618, 6.223, 13.919], [2.274, 4.128, 12.023], [3.531, 8.483, 6.407], [2.214, 4.742, 13.546], [0.426, 2.668, 5.374], [3.881, 8.049, 12.512], [5.512, 3.273, 8.529], [0.095, 1.511, 8.362], [9.917, 6.461, 10.998], [7.873, 6.627, 12.474], [1.802, 5.304, 11.002], [5.502, 7.356, 16.746], [6.562, 4.777, 6.005], [2.676, 1.153, 14.131], [8.103, 0.18, 12.473], [8.528, 10.167, 9.343], [9.449, 0.382, 8.264], [4.343, 6.039, 6.329], [8.344, 2.953, 5.527], [7.717, 1.424, 11.463], [5.465, 2.894, 10.06], [5.237, 7.145, 12.561], [0.892, 5.282, 7.2], [4.426, 1.811, 6.287], [4.299, 2.592, 7.71], [5.72, 2.302, 5.439], [7.538, 1.852, 25.253], [0.549, 2.749, 21.597], [2.285, 0.709, 25.672], [0.505, 8.09, 21.529], [4.037, 1.859, 25.253], [3.992, 6.714, 19.945], [9.15, 0.312, 20.355], [2.282, 5.962, 25.68], [0.534, 3.112, 23.674], [9.285, 8.402, 25.622], [5.802, 9.489, 22.026], [10.422, 7.395, 17.124], [4.056, 2.886, 21.529], [5.789, 0.708, 25.676], [0.536, 1.192, 20.169], [8.166, 8.617, 17.363], [5.926, 3.181, 15.887], [7.532, 2.834, 21.56], [0.565, 6.666, 20.058], [0.532, 5.638, 23.866], [4.032, 7.112, 25.25], [2.408, 0.342, 20.351], [9.285, 9.77, 24.144], [5.638, 5.569, 20.263], [7.506, 8.041, 21.538], [5.759, 1.727, 21.817], [9.41, 5.502, 20.444], [9.301, 6.989, 21.854], [9.282, 5.96, 25.683], [0.534, 1.855, 25.253], [5.786, 9.773, 24.148], [9.238, 1.733, 21.841], [5.784, 5.964, 25.68], [2.106, 9.506, 21.881], [5.404, 0.948, 14.225], [2.358, 1.751, 21.833], [7.537, 0.387, 23.855], [5.784, 3.151, 25.628], [9.285, 3.147, 25.636], [2.284, 9.776, 24.144], [2.281, 8.403, 25.616], [0.534, 8.364, 23.663], [7.535, 7.109, 25.252], [0.534, 0.39, 23.858], [9.284, 4.519, 24.161], [7.544, 3.11, 23.674], [5.781, 8.405, 25.622], [1.803, 6.339, 15.538], [4.035, 8.364, 23.664], [0.122, 4.387, 16.041], [2.272, 5.481, 20.385], [2.277, 6.974, 21.822], [0.064, 9.142, 19.488], [5.799, 0.245, 20.35], [8.155, 2.971, 17.204], [7.539, 8.359, 23.666], [4.034, 5.637, 23.867], [2.43, 0.078, 18.262], [4.038, 0.39, 23.86], [5.784, 4.525, 24.158], [2.286, 3.15, 25.628], [0.321, 9.899, 16.393], [9.228, 4.25, 22.041], [5.881, 4.278, 21.864], [0.533, 7.111, 25.25], [9.537, 5.251, 18.269], [4.017, 8.089, 21.545], [9.283, 0.704, 25.674], [9.384, 9.512, 21.946], [7.536, 5.636, 23.866], [2.282, 4.523, 24.157], [4.036, 3.112, 23.671], [7.499, 9.426, 20.103], [5.446, 3.872, 13.382], [4.143, 4.932, 16.471], [1.952, 5.331, 18.091], [0.442, 1.848, 14.957], [3.982, 4.237, 20.035], [0.028, 6.268, 13.524], [7.479, 1.445, 20.055], [9.901, 9.34, 17.729], [7.853, 4.436, 17.948], [3.921, 0.639, 17.457], [6.083, 4.855, 18.278], [3.622, 2.278, 17.008], [7.264, 8.026, 14.732], [5.739, 6.985, 21.758], [5.509, 0.323, 18.18], [7.954, 3.983, 19.812], [0.584, 4.137, 20.19], [4.034, 1.512, 19.948], [7.551, 6.509, 20.058], [0.616, 5.746, 17.004], [4.054, 9.496, 20.16], [9.182, 0.377, 18.176], [6.316, 2.556, 14.331], [2.336, 4.264, 22.04], [7.775, 5.721, 16.422], [7.172, 7.461, 16.314], [8.043, 2.427, 14.323]]}, "run_times": ["melt and quench of 2 cells with the learned potential PET-MAD, 64 runs (172 atoms): 2,215 to 5,011 s each on 4 vCPUs (AMD EPYC, Intel Xeon).", "r²SCAN relaxation, 128 runs (172 atoms): 112 to 2,247 s each on 16 vCPUs (AMD EPYC, Intel Xeon).", "HSE06 single point, 4 runs (172 atoms): 556 to 752 s each on 16 vCPUs (AMD EPYC, Intel Xeon)."]}